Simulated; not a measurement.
{"formula": "Zr2Ni9Sn", "space_group": "P4/mmm", "property": "electric field gradients and quadrupole couplings", "method": {"name": "r²SCAN", "program": "our DFT code", "known_error": "In our tests on 74 crystals, 83 quadrupole couplings of various elements lay typically 10% from the measured ones, and within 25% four times in five, though small ones can be far off."}, "notes": ["The gradients are for atoms at rest. Vzz is the tensor's principal value of largest size. A coupling is the size of eQVzz/h, for the isotope's tabulated quadrupole moment Q (Stone, IAEA, INDC(NDS)-0833, 2021). A site's number counts its element's sites in the structure's order.", "Spin–orbit coupling is left out, which can move the gradients at and beside Sn. In our tests it moved some heavy elements' by next to nothing, and Bi's in Bi₂Se₃ by over half.", "The gradient at Ni1, Ni2, Ni3 and Ni4 is less sure than the known error says. In our repeats of gradients over 0.3 × 10²¹ V/m² that passed our other checks, our DFT code's and VASP's sizes differed by over a quarter at 17 of 48 sites of Ni and 12 of 44 of Ir, against 4% of all others."], "caution": "Some of these results are doubtful; see the notes after them.", "structure": {"cell": {"a": 3.713, "c": 11.072}, "sites": [["Zr", "2g", 0, 0, 0.3321], ["Ni", "1c", 0.5, 0.5, 0], ["Ni", "2e", 0, 0.5, 0.5], ["Ni", "2h", 0.5, 0.5, 0.3314], ["Ni", "4i", 0, 0.5, 0.1657], ["Sn", "1a", 0, 0, 0]], "relaxed_in": "r²SCAN", "starting_structure": "a calculated one from the Alexandria database"}, "values": {"sites": {"Zr": {"Vzz_1e21_V_per_m2": 0.94, "asymmetry": 0.0, "isotope": "91Zr", "quadrupole_coupling_size_MHz": 3.98, "highest_NQR_line_MHz": 1.19}, "Ni1": {"Vzz_1e21_V_per_m2": -3.31, "asymmetry": 0.0, "Vzz_axis": "along c", "isotope": "61Ni", "quadrupole_coupling_size_MHz": 13.0, "highest_NQR_line_MHz": 6.49}, "Ni2": {"Vzz_1e21_V_per_m2": -3.76, "asymmetry": 0.12, "Vzz_axis": "at right angles to c", "isotope": "61Ni", "quadrupole_coupling_size_MHz": 14.7, "highest_NQR_line_MHz": 7.39}, "Ni3": {"Vzz_1e21_V_per_m2": -4.2, "asymmetry": 0.0, "Vzz_axis": "along c", "isotope": "61Ni", "quadrupole_coupling_size_MHz": 16.4, "highest_NQR_line_MHz": 8.22}, "Ni4": {"Vzz_1e21_V_per_m2": -3.74, "asymmetry": 0.27, "Vzz_axis": "at right angles to c", "isotope": "61Ni", "quadrupole_coupling_size_MHz": 14.7, "highest_NQR_line_MHz": 7.42}, "Sn": {"Vzz_1e21_V_per_m2": 0.82, "asymmetry": 0.0}}}, "ground_state": {"method": "r²SCAN", "program": "our DFT code", "energy_above_hull_meV_per_atom": 23, "magnetic_order": "none"}, "notes_on_the_results": {"notes": ["By Löwdin's projections, Ni2's d orbitals hold 8.87 electrons, and dxy + dx²−y² − (dxz + dyz)/2 − dz² is −0.04, with z along the axis of Vzz; Ni3's d orbitals hold 8.87 electrons, and dxy + dx²−y² − (dxz + dyz)/2 − dz² is −0.04, with z along the axis of Vzz; Ni4's d orbitals hold 8.91 electrons, and dxy + dx²−y² − (dxz + dyz)/2 − dz² is −0.02, with z along the axis of Vzz. These counts move charge from anions to cations, so they compare only between sites with like neighbours, and to about 0.03 electron. A positive imbalance makes Vzz more positive, but uneven p orbitals, which aren't counted, often outweigh it.", "At Zr and Sn, a coarser mesh of k-points may change the gradient by up to a quarter, or by 0.04 × 10²¹ V/m² where it is small."]}, "run_times": {"this_property": ["Our DFT code, r²SCAN single point with electric field gradients (12 atoms, 1,152 k-points): 29 s on 16 vCPUs (AMD EPYC).", "Our DFT code, r²SCAN single point with electric field gradients (12 atoms, 588 k-points): 66 s on 4 vCPUs (Intel Xeon).", "Our DFT code, r²SCAN single point (12 atoms, 588 k-points): 86 s on 4 vCPUs (Intel Xeon).", "Together these used 18 vCPU-minutes."]}}